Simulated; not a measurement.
{"formula": "LaRhO3", "space_group": "Pnma", "property": "phonon spectrum", "method": {"name": "harmonic phonons by finite displacements in r²SCAN", "program": "The DFT code for the forces and phonopy 4.13 for the interpolation, with our own scripts for the force constants and sums", "known_error": "In our tests of r²SCAN on insulators without moments, the highest optical frequency at Γ, without any longitudinal shift, was typically 1.3% from the measured one (91 crystals) and the entropy at 298 K 1.2% (62), with nine in ten within about 6 and 4%, but one soft polar mode was 30% too low."}, "notes": ["The force constants are from frozen waves at 8 distinct wavevectors, on a superlattice that is at least 11 Å across.", "The LO–TO splitting is from Born charges and ε∞ found by perturbation theory with r²SCAN.", "The optical frequencies at Γ are without the shift of the longitudinal modes.", "The sums over the modes are given whether or not the crystal survives to each temperature, and leave out anharmonicity and thermal expansion.", "An instability between the calculated wavevectors could be missed, as could a weak one to a uniform strain.", "The Debye temperature is that of a Debye spectrum with the same mean frequency, and can lie far from the usual one, which rests on the sound waves.", "The dispersion's lines are in the reciprocal axes of the conventional cell, and run from Γ up to the wave that doubles the primitive cell. A point with * is interpolated, which is least sure for the lowest branches, and can make a real mode imaginary. At ζ = 0 the longitudinal modes have their shift for that direction.", "Wavevectors q are in the reciprocal axes of the conventional cell."], "caution": "The crystal's structure or ground state is in some doubt; see the notes after the results.", "values": {"has_imaginary_modes": false, "highest_frequency_cm-1": 609, "optical_frequencies_at_gamma_cm-1": [80, 91, 97, 118, 129, 135, 137, 144, 145, 146, 146, 153, 159, 160, 165, 214, 216, 219, 239, 240, 245, 248, 248, 250, 250, 256, 258, 268, 269, 289, 322, 345, 346, 373, 392, 408, 427, 431, 462, 464, 470, 473, 482, 489, 502, 502, 508, 520, 537, 541, 543, 563, 565, 567, 573, 600, 604], "highest_longitudinal_frequency_at_gamma_cm-1": 609, "frequencies_at_zone_boundary_cm-1": {"q = (0, 1/2, 0)": [53, 53, 60, 60, 113, 113, 119, 119, 127, 127, 142, 142, 147, 147, 149, 149, 190, 190, 220, 220, 220, 220, 230, 230, 248, 248, 248, 248, 275, 275, 275, 275, 310, 310, 346, 346, 384, 384, 427, 427, 447, 447, 453, 453, 480, 480, 495, 495, 509, 509, 525, 525, 564, 564, 566, 566, 581, 581, 602, 602], "q = (1/2, 0, 1/2)": [66, 66, 78, 78, 96, 96, 110, 110, 120, 120, 137, 137, 147, 147, 158, 158, 167, 167, 201, 201, 205, 205, 208, 208, 236, 236, 249, 249, 281, 281, 305, 305, 310, 310, 350, 350, 394, 394, 403, 403, 466, 466, 474, 474, 481, 481, 506, 506, 510, 510, 530, 530, 538, 538, 567, 567, 577, 577, 602, 602], "q = (1/2, 1/2, 1/2)": [71, 71, 71, 71, 98, 98, 98, 98, 132, 132, 132, 132, 157, 157, 157, 157, 197, 197, 197, 197, 210, 210, 210, 210, 233, 233, 233, 233, 294, 294, 294, 294, 323, 323, 323, 323, 405, 405, 405, 405, 457, 457, 457, 457, 501, 501, 501, 501, 516, 516, 516, 516, 568, 568, 568, 568, 585, 585, 585, 585], "q = (0, 0, 1/2)": [72, 72, 84, 84, 98, 98, 118, 118, 121, 121, 139, 139, 153, 153, 183, 183, 193, 193, 200, 200, 207, 207, 227, 227, 237, 237, 248, 248, 263, 263, 268, 268, 312, 312, 348, 348, 392, 392, 420, 420, 445, 445, 458, 458, 494, 494, 512, 512, 530, 530, 542, 542, 543, 543, 554, 554, 570, 570, 602, 602], "q = (1/2, 0, 0)": [77, 77, 81, 81, 101, 101, 113, 113, 128, 128, 128, 128, 138, 138, 186, 186, 187, 187, 197, 197, 219, 219, 222, 222, 231, 231, 248, 248, 269, 269, 278, 278, 322, 322, 342, 342, 414, 414, 422, 422, 451, 451, 461, 461, 472, 472, 499, 499, 530, 530, 539, 539, 543, 543, 553, 553, 575, 575, 601, 601], "q = (1/2, 1/2, 0)": [81, 81, 81, 81, 99, 99, 99, 99, 131, 131, 131, 131, 188, 188, 188, 188, 197, 197, 197, 197, 204, 204, 204, 204, 234, 234, 234, 234, 280, 280, 280, 280, 332, 332, 332, 332, 422, 422, 422, 422, 446, 446, 446, 446, 485, 485, 485, 485, 538, 538, 538, 538, 555, 555, 555, 555, 587, 587, 587, 587], "q = (0, 1/2, 1/2)": [91, 91, 98, 98, 98, 98, 114, 114, 120, 120, 123, 123, 185, 185, 192, 192, 195, 195, 197, 197, 205, 205, 205, 205, 234, 234, 247, 247, 267, 267, 271, 271, 312, 312, 341, 341, 412, 412, 413, 413, 447, 447, 448, 448, 498, 498, 501, 501, 537, 537, 542, 542, 552, 552, 556, 556, 585, 585, 586, 586]}, "dispersion_cm-1": {"(ζ, 0, 0)": {"ζ = 0": [0, 0, 0, 80, 91, 97, 122, 129, 135, 137, 144, 145, 146, 146, 159, 160, 165, 170, 214, 216, 219, 239, 240, 245, 248, 250, 250, 250, 256, 258, 268, 269, 289, 345, 346, 346, 373, 392, 408, 427, 431, 462, 463, 473, 474, 482, 502, 503, 505, 508, 520, 537, 541, 563, 565, 567, 573, 593, 600, 604], "ζ = 1/4*": [41, 51, 67, 84, 90, 103, 117, 121, 131, 136, 140, 143, 143, 151, 158, 162, 163, 176, 215, 218, 219, 220, 232, 239, 241, 241, 243, 256, 258, 266, 270, 274, 305, 333, 337, 347, 394, 409, 414, 430, 436, 447, 463, 472, 475, 486, 493, 503, 513, 518, 526, 536, 542, 558, 559, 564, 571, 587, 600, 603], "ζ = 1/2": [77, 77, 81, 81, 101, 101, 113, 113, 128, 128, 128, 128, 138, 138, 186, 186, 187, 187, 197, 197, 219, 219, 222, 222, 231, 231, 248, 248, 269, 269, 278, 278, 322, 322, 342, 342, 414, 414, 422, 422, 451, 451, 461, 461, 472, 472, 499, 499, 530, 530, 539, 539, 543, 543, 553, 553, 575, 575, 601, 601]}, "(0, ζ, 0)": {"ζ = 0": [0, 0, 0, 80, 91, 97, 118, 129, 135, 137, 145, 145, 146, 153, 159, 160, 165, 174, 214, 216, 219, 239, 240, 245, 248, 248, 250, 256, 258, 268, 269, 278, 289, 322, 345, 346, 373, 392, 408, 427, 431, 462, 464, 470, 473, 482, 489, 502, 503, 509, 520, 537, 543, 563, 565, 567, 573, 600, 604, 609], "ζ = 1/4*": [26, 31, 69, 75, 83, 98, 119, 126, 134, 138, 139, 145, 147, 148, 156, 157, 180, 186, 204, 219, 220, 231, 235, 239, 246, 247, 252, 258, 263, 267, 269, 286, 293, 319, 346, 346, 377, 390, 413, 431, 432, 457, 464, 465, 470, 486, 488, 500, 504, 513, 517, 538, 550, 563, 564, 567, 573, 596, 602, 606], "ζ = 1/2": [53, 53, 60, 60, 113, 113, 119, 119, 127, 127, 142, 142, 147, 147, 149, 149, 190, 190, 220, 220, 220, 220, 230, 230, 248, 248, 248, 248, 275, 275, 275, 275, 310, 310, 346, 346, 384, 384, 427, 427, 447, 447, 453, 453, 480, 480, 495, 495, 509, 509, 525, 525, 564, 564, 566, 566, 581, 581, 602, 602]}, "(0, 0, ζ)": {"ζ = 0": [0, 0, 0, 80, 91, 97, 118, 129, 135, 137, 144, 146, 146, 153, 159, 160, 165, 172, 214, 216, 219, 240, 245, 246, 248, 248, 250, 250, 258, 264, 269, 274, 289, 322, 345, 350, 373, 392, 408, 427, 431, 462, 463, 470, 473, 482, 489, 503, 508, 508, 537, 541, 543, 563, 565, 567, 573, 584, 600, 604], "ζ = 1/4*": [36, 53, 84, 86, 88, 97, 120, 121, 124, 132, 134, 144, 152, 154, 164, 166, 170, 180, 211, 211, 219, 232, 234, 238, 243, 243, 245, 257, 257, 260, 270, 276, 292, 317, 347, 348, 376, 396, 410, 435, 440, 452, 457, 458, 487, 492, 504, 507, 514, 519, 536, 537, 540, 559, 559, 565, 569, 579, 601, 603], "ζ = 1/2": [72, 72, 84, 84, 98, 98, 118, 118, 121, 121, 139, 139, 153, 153, 183, 183, 193, 193, 200, 200, 207, 207, 227, 227, 237, 237, 248, 248, 263, 263, 268, 268, 312, 312, 348, 348, 392, 392, 420, 420, 445, 445, 458, 458, 494, 494, 512, 512, 530, 530, 542, 542, 543, 543, 554, 554, 570, 570, 602, 602]}}, "density_of_states": {"bin_width_cm-1": 40, "percent_of_modes": [0, 4, 9, 10, 8, 12, 8, 5, 4, 2, 5, 7, 8, 8, 8, 1]}, "mean_frequency_cm-1": 317, "mean_frequency_by_element_cm-1": {"La": 133, "Rh": 231, "O": 407}, "debye_temperature_of_the_mean_frequency_K": 608, "widest_gap_cm-1": 22, "branch_groups": [{"branches": 36, "range_cm-1": [0, 351], "kinetic_energy_percent": {"O": 38, "La": 33, "Rh": 29}}, {"branches": 24, "range_cm-1": [373, 609], "kinetic_energy_percent": {"O": 93}}], "zero_point_energy_meV_per_atom": 59.0, "vibrational_free_energy_meV_per_atom": {"50 K": 59, "100 K": 57, "200 K": 47, "298 K": 28, "600 K": -65, "1000 K": -246}, "vibrational_entropy_J_per_K_mol_atoms": {"50 K": 1.5, "100 K": 5.6, "200 K": 14.3, "298 K": 21.6, "600 K": 37.0, "1000 K": 49.2}, "isochoric_heat_capacity_J_per_K_mol_atoms": {"50 K": 3.4, "100 K": 8.9, "200 K": 16.3, "298 K": 20.0, "600 K": 23.5, "1000 K": 24.4}, "isochoric_specific_heat_at_298_K_J_per_g_K": 0.346, "mean_on_site_force_constant_N_per_m": {"La": 181, "Rh": 409, "O": 175}, "rms_displacement_along_one_axis_at_298_K_Å": {"La": 0.073, "Rh": 0.057, "O": 0.083}, "rms_displacement_along_one_axis_at_0_K_Å": {"La": 0.033, "Rh": 0.03, "O": 0.056}, "rms_displacement_by_axis_at_298_K_Å": {"La": {"a": 0.074, "b": 0.071, "c": 0.074}, "Rh": {"a": 0.057, "b": 0.055, "c": 0.058}, "O": {"a": 0.085, "b": 0.082, "c": 0.08}}}, "structure": {"cell": {"a": 5.751, "b": 7.904, "c": 5.516}, "sites": [["La", "4c", 0.0616, 0.25, 0.4843], ["Rh", "4a", 0, 0, 0], ["O", "4c", 0.4759, 0.25, 0.5966], ["O", "8d", 0.2004, 0.5493, 0.6951]], "relaxed_in": "r²SCAN", "starting_structure": "a measured one from the Crystallography Open Database"}, "ground_state": {"method": "r²SCAN", "program": "dft", "energy_above_hull_meV_per_atom": 0, "magnetic_order": "none"}, "notes_on_the_results": {"notes": ["The zone's boundary is listed only where a wave doubles the cell. The softest mode there has 55% of its kinetic energy on La, 30% on Rh and 15% on O, and moves the atoms mostly along c. La moves furthest.", "The remaining notes are on the crystal's structure and ground state.", "Learned potentials relaxed some other structures of this formula and put them higher, and DFT didn't calculate them, so one may still be lower.", "In our tests on compounds of Rh, Ir, Pd, Pt or Au with oxygen or a halogen, so narrow a gap in r²SCAN was typically 45 to 65% narrower than HSE06's, which may itself be too wide."]}, "run_times": {"this_property": ["r²SCAN single point, 81 runs: from 21 s (20 atoms, 256 k-points) to 2.6 min (40 atoms, 128 k-points) on 16 vCPUs (AMD EPYC), summing to 1.8 h.", "r²SCAN DFPT permittivity and Born charges with their ground state (20 atoms, 96 k-points, further k-points of its own for the field's response): 54 s on 16 vCPUs (AMD EPYC).", "phonopy, phonon spectrum and thermal properties from given force constants (20 atoms): 5 s on 4 vCPUs (AMD EPYC).", "phonopy, phonon density of states from given force constants (20 atoms): 4 s on 4 vCPUs (AMD EPYC).", "phonopy, phonon dispersion from given force constants (20 atoms): 4 s on 4 vCPUs (AMD EPYC).", "Together these used 29 vCPU-hours."]}}